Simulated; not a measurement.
{"material": "Pd2Zn", "space_group": "Pnma (62)", "method": "Plane-wave PAW DFT in our DFT code, on a perfect, fully ordered crystal, which may really be disordered, or stable only at another pressure or temperature. The main method, r²SCAN, relaxed it at 0 K within its space group, and searched its primitive cell for a lower electronic or magnetic state. Its Fermi surface is in r²SCAN, PBEsol, LAK (the meta-GGA of Lebeda, Aschebrock and Kümmel), HSE06 and r²SCAN with spin–orbit coupling, all from that structure and any moments, with no further search. Spin–orbit coupling is left out unless it's named. The interpolated bands were cut into sheets at a row of energies, for a thermal mean at 295 K, and Chambers's formula was summed over the electrons' semiclassical orbits on them, without magnetic breakdown. Except in any section on phonons, the scattering isn't calculated. Every state is assumed to have either the same mean free path λ or the same relaxation time, whose size then cancels from the weak-field Hall coefficient. In r²SCAN, PBEsol, LAK, HSE06 and r²SCAN with spin–orbit coupling the sheets are the program's coarser ones, since the run with the usual ones failed. The Hall tensors for assumed scattering in r²SCAN, PBEsol, LAK, HSE06 and r²SCAN with spin–orbit coupling, at 295 K, and any bands' parts of them, come instead from further runs, in which our own code summed the weak-field limit of Chambers's formula over the sheets' triangles, with no orbits. Those sheets were cut at the usual accuracy, though in r²SCAN, PBEsol, LAK, HSE06 and r²SCAN with spin–orbit coupling without the program's optional refinement.", "definitions": "The Hall tensor R is that of E = (R B) × J, and is negative for electrons. Its mean is a third of its trace. The Hall density is 1/|eR|, from that mean, and counts the carriers only for a single round pocket. ρλ is the resistivity times an equal path, and its mean is that of the mean conductivity. The Hall mobility is the size of the mean R over the mean resistivity, so in an anisotropic metal it mixes directions. It's left out where the anisotropy is extreme, or puts it above the mobility for every choice of axes. The ballistic conductance is per area of the named plane. x lies along a, y in the plane of a and b, and z at right angles to both.", "tests": "Our tests, as shares of a Hall tensor's largest component (or of 0.5e-10 m³/C, if that is more), for assumed scattering: in the main method, finer meshes and sheets moved about 4,000 metals' tensors at 0 K by a median 0.3%, about one in 100 by over 10%, and the worst by 56%. Our own sum over the triangles stands in for the orbits where the usual sheets failed, where ρλ differs over tenfold between directions, or where the tensors at 0 and 295 K lie very far apart. In PBEsol, VASP with BoltzTraP2 repeated 131 cells of up to 8 atoms within a median 2.5% for equal paths and 5% for equal times, though a tenth were over about 20% off, and the worst 73%. The finer settings moved the mean transverse magnetoresistance at 100 T nm by a median 0.3% of itself and up to 20%, where it's over 0.001%. HSE06's k-mesh is twice as coarse as the others', and neither it nor the phonons' meshes were tested.", "lab_check": "Our Hall coefficients missed their lab check, which was fixed beforehand for equal paths. In 15 nonmagnetic compounds at room temperature, two of them silicides and none an aluminide, the main method's differed from the measured ones by a median 59%, with one sign wrong, and 5 of 14 elements' signs were wrong too. For equal times the compounds' differed by 57%, with no sign wrong. With the phonons' own scattering they differed by 39%, with no sign wrong, in the 14 that gave a value. Most of the measurements are of films or were read off figures, and three doubtful ones were left out. Other studies of three of our worst misses, which we looked for only afterwards, differ from those used by up to tenfold and lie nearer to ours, so these figures may overstate our errors up to twofold.", "series": ["Crystals in Pnma with 4+4 Pd and 4 X in the primitive cell: Hall coefficients"], "doubts": ["Some of these results are doubtful; see the notes after them."], "with_the_phonons'_scattering": "Its phonons weren't calculated, so its stability is unchecked too.", "Hall_coefficient_at_295_K_for_assumed_scattering_1e-10_m3_C": {"r²SCAN": {"equal_mean_free_paths": {"field along a": -4.87, "field along b": -1.89, "field along c": 1.24, "mean": -1.84}, "equal_relaxation_times": {"field along a": -3.28, "field along b": -1.69, "field along c": 0.364, "mean": -1.53}}, "PBEsol": {"equal_mean_free_paths": {"field along a": -4.49, "field along b": -2.02, "field along c": 1.72, "mean": -1.6}, "equal_relaxation_times": {"field along a": -3.11, "field along b": -1.84, "field along c": 0.517, "mean": -1.48}}, "LAK": {"equal_mean_free_paths": {"field along a": -5.53, "field along b": -1.88, "field along c": 0.826, "mean": -2.19}, "equal_relaxation_times": {"field along a": -3.76, "field along b": -1.52, "field along c": 0.118, "mean": -1.72}}, "HSE06": {"equal_mean_free_paths": {"field along a": -7.43, "field along b": -1.73, "field along c": 0.394, "mean": -2.92}, "equal_relaxation_times": {"field along a": -4.54, "field along b": -0.917, "field along c": 0.322, "mean": -1.71}}, "r²SCAN with spin–orbit coupling": {"equal_mean_free_paths": {"field along a": -4.88, "field along b": -1.96, "field along c": 1.11, "mean": -1.91}, "equal_relaxation_times": {"field along a": -3.1, "field along b": -1.46, "field along c": 0.518, "mean": -1.35}}}, "its_mean_for_equal_paths": {"sign": "All 5 methods with a value have it negative, though they share that assumption.", "range_across_methods_1e-10_m3_C": 1.32, "as_percent_of_their_mean_size": 63.0}, "from_that_mean": {"r²SCAN": {"sign": "as of electrons", "Hall_density_1e22_per_cm3": 3.39, "Hall_density_per_atom": 0.486, "Hall_mobility_for_each_nm_of_path_cm2_V_s": 1.08}, "PBEsol": {"sign": "as of electrons", "Hall_density_1e22_per_cm3": 3.91, "Hall_density_per_atom": 0.56, "Hall_mobility_for_each_nm_of_path_cm2_V_s": 0.938}, "LAK": {"sign": "as of electrons", "Hall_density_1e22_per_cm3": 2.85, "Hall_density_per_atom": 0.408, "Hall_mobility_for_each_nm_of_path_cm2_V_s": 1.27}, "HSE06": {"sign": "as of electrons", "Hall_density_1e22_per_cm3": 2.14, "Hall_density_per_atom": 0.306, "Hall_mobility_for_each_nm_of_path_cm2_V_s": 1.62}, "r²SCAN with spin–orbit coupling": {"sign": "as of electrons", "Hall_density_1e22_per_cm3": 3.27, "Hall_density_per_atom": 0.469, "Hall_mobility_for_each_nm_of_path_cm2_V_s": 1.1}}, "by_band_in_r²SCAN_for_equal_paths": {"about": "The bands near the Fermi level, upwards in energy, but for those with next to no part. Two that a screw axis sticks together on a face of the zone count as one.", "bands": [{"percent_of_the_conductivity": 39.4, "part_of_the_mean_Hall_coefficient_1e-10_m3_C": 2.77}, {"percent_of_the_conductivity": 60.6, "part_of_the_mean_Hall_coefficient_1e-10_m3_C": -4.59}, {"percent_of_the_conductivity": 0.0, "part_of_the_mean_Hall_coefficient_1e-10_m3_C": -0.022}]}, "magnetoresistance": {"about": "The rise of the resistivity in a field, in % and to no finer than 0.001, for equal paths. It depends only on the field times the path. A mean is over fields and currents along x, y and z. These values have no lab check.", "transverse_mean": {"r²SCAN": {"100 T nm": 2.9, "1000 T nm": 49.0}, "PBEsol": {"100 T nm": 2.9, "1000 T nm": 48.0}, "LAK": {"100 T nm": 2.8, "1000 T nm": 50.0}, "HSE06": {"100 T nm": 2.8, "1000 T nm": 51.0}, "r²SCAN with spin–orbit coupling": {"100 T nm": 3.1, "1000 T nm": 57.0}}, "longitudinal_mean": {"r²SCAN": {"100 T nm": 0.88, "1000 T nm": 13.0}, "PBEsol": {"100 T nm": 0.85, "1000 T nm": 12.0}, "LAK": {"100 T nm": 0.86, "1000 T nm": 13.0}, "HSE06": {"100 T nm": 0.83, "1000 T nm": 13.0}, "r²SCAN with spin–orbit coupling": {"100 T nm": 0.79, "1000 T nm": 12.0}}, "in_r²SCAN_at_100_T_nm": {"field along x": {"current along x": 0.68, "current along y": 2.0, "current along z": 2.7}, "field along y": {"current along x": 3.6, "current along y": 1.1, "current along z": 4.1}, "field along z": {"current along x": 2.4, "current along y": 2.5, "current along z": 0.84}}}, "Fermi_surface": {"r²SCAN": {"rho_lambda_1e-16_ohm_m2": {"along a": 14.1, "along b": 26.3, "along c": 15.0, "mean": 17.1}, "mean_speed_1e5_m_s": 7.49, "ballistic_conductance_1e15_S_m2": {"(001)": 0.45, "(100)": 0.471, "(010)": 0.299, "(110)": 0.404, "(101)": 0.49, "(011)": 0.356, "(111)": 0.435}}, "PBEsol": {"rho_lambda_1e-16_ohm_m2": {"along a": 14.0, "along b": 26.9, "along c": 14.8, "mean": 17.0}, "mean_speed_1e5_m_s": 6.67, "ballistic_conductance_1e15_S_m2": {"(001)": 0.454, "(100)": 0.474, "(010)": 0.299, "(110)": 0.402, "(101)": 0.496, "(011)": 0.357, "(111)": 0.434}}, "LAK": {"rho_lambda_1e-16_ohm_m2": {"along a": 14.4, "along b": 25.7, "along c": 15.4, "mean": 17.3}, "mean_speed_1e5_m_s": 8.02, "ballistic_conductance_1e15_S_m2": {"(001)": 0.442, "(100)": 0.464, "(010)": 0.298, "(110)": 0.403, "(101)": 0.479, "(011)": 0.354, "(111)": 0.432}}, "HSE06": {"rho_lambda_1e-16_ohm_m2": {"along a": 15.1, "along b": 26.2, "along c": 16.3, "mean": 18.1}, "mean_speed_1e5_m_s": 9.32, "ballistic_conductance_1e15_S_m2": {"(001)": 0.42, "(100)": 0.443, "(010)": 0.289, "(110)": 0.39, "(101)": 0.455, "(011)": 0.341, "(111)": 0.415}}, "r²SCAN with spin–orbit coupling": {"rho_lambda_1e-16_ohm_m2": {"along a": 14.3, "along b": 27.0, "along c": 15.2, "mean": 17.4}, "mean_speed_1e5_m_s": 7.27, "ballistic_conductance_1e15_S_m2": {"(001)": 0.442, "(100)": 0.464, "(010)": 0.293, "(110)": 0.397, "(101)": 0.484, "(011)": 0.349, "(111)": 0.427}}}, "at_0_K": {"Hall_coefficient_1e-10_m3_C": {"r²SCAN": {"equal_mean_free_paths": {"field along a": -5.03, "field along b": -2.18, "field along c": 1.06, "mean": -2.05}, "equal_relaxation_times": {"field along a": -3.42, "field along b": -1.75, "field along c": 0.269, "mean": -1.64}}}, "largest_change_of_a_component_with_finer_meshes_and_sheets_in_r²SCAN": {"equal_mean_free_paths": {"1e-10_m3_C": 0.017, "percent_of_the_largest_component": 0.3}, "equal_relaxation_times": {"1e-10_m3_C": 0.004, "percent_of_the_largest_component": 0.1}}}, "copper_calculated_likewise": {"Hall_coefficient_at_295_K_1e-10_m3_C": {"with_the_phonons'_scattering": {"r²SCAN": -0.399, "PBEsol": -0.389, "RPBE": -0.477}, "equal_mean_free_paths": {"r²SCAN": -0.357, "PBEsol": -0.358, "LAK": -0.35, "HSE06": -0.375}, "equal_relaxation_times": {"r²SCAN": -0.452, "PBEsol": -0.453, "LAK": -0.444, "HSE06": -0.472}}, "transverse_magnetoresistance_at_100_T_nm_percent": {"r²SCAN": 0.027, "PBEsol": 0.027, "LAK": 0.027, "HSE06": 0.028}}, "structure_in_r²SCAN": {"conventional_cell": {"lengths_A": [5.3479, 4.1492, 7.7494], "angles_deg": [90.0, 90.0, 90.0]}, "primitive_vectors_A": [[5.3479, 0.0, 0.0], [0.0, 4.1492, 0.0], [0.0, 0.0, 7.7494]], "fractional_sites": [["Pd", 0.0408, 0.25, 0.2236], ["Pd", 0.4592, 0.75, 0.7236], ["Pd", 0.9592, 0.75, 0.7764], ["Pd", 0.5408, 0.25, 0.2764], ["Pd", 0.1716, 0.25, 0.5694], ["Pd", 0.3284, 0.75, 0.0694], ["Pd", 0.8284, 0.75, 0.4306], ["Pd", 0.6716, 0.25, 0.9306], ["Zn", 0.1845, 0.25, 0.9006], ["Zn", 0.3155, 0.75, 0.4006], ["Zn", 0.8155, 0.75, 0.0994], ["Zn", 0.6845, 0.25, 0.5994]]}, "notes_on_the_results": {"doubts": ["In r²SCAN its bands' parts of the mean Hall coefficient for equal paths nearly cancel, so unequal scattering could change even its sign."]}, "run_times": ["r²SCAN relaxation of the crystal, with a search for lower electronic states, in our DFT code (12 atoms): 147 s on 32 vCPUs (AMD EPYC).", "r²SCAN Fermi sheets at 295 K, with their orbits in a magnetic field, in our DFT code, in which at least one calculation stopped for want of memory: 289 s on 16 vCPUs (Intel Xeon).", "r²SCAN Fermi sheets at 295 K, with their orbits in a magnetic field, in our DFT code (12 atoms): 148 s on 16 vCPUs (Intel Xeon).", "r²SCAN Fermi sheets at 0 K, with their orbits in a magnetic field, in our DFT code, 2 runs (12 atoms): 68 to 114 s each on 16 vCPUs (AMD EPYC, Intel Xeon).", "PBEsol Fermi sheets at 295 K, with their orbits in a magnetic field, in our DFT code, in which at least one calculation stopped for want of memory: 334 s on 16 vCPUs (Intel Xeon).", "PBEsol Fermi sheets at 295 K, with their orbits in a magnetic field, in our DFT code (12 atoms): 115 s on 16 vCPUs (Intel Xeon).", "LAK Fermi sheets at 295 K, with their orbits in a magnetic field, in our DFT code, in which at least one calculation stopped for want of memory: 346 s on 16 vCPUs (Intel Xeon).", "LAK Fermi sheets at 295 K, with their orbits in a magnetic field, in our DFT code (12 atoms): 111 s on 16 vCPUs (Intel Xeon).", "HSE06 Fermi sheets at 295 K, with their orbits in a magnetic field, in our DFT code, in which at least one calculation stopped for want of memory: 413 s on 16 vCPUs (Intel Xeon).", "HSE06 Fermi sheets at 295 K, with their orbits in a magnetic field, in our DFT code (12 atoms): 190 s on 16 vCPUs (Intel Xeon).", "r²SCAN with spin–orbit coupling Fermi sheets at 295 K, with their orbits in a magnetic field, in our DFT code, in which at least one calculation stopped for want of memory: 1,015 s on 16 vCPUs (Intel Xeon).", "r²SCAN with spin–orbit coupling Fermi sheets at 295 K, with their orbits in a magnetic field, in our DFT code (12 atoms): 105 s on 16 vCPUs (AMD EPYC).", "r²SCAN Fermi sheets at 295 K, for the sum over their triangles, in our DFT code (12 atoms): 91 s on 16 vCPUs (Intel Xeon).", "PBEsol Fermi sheets at 295 K, for the sum over their triangles, in our DFT code (12 atoms): 85 s on 16 vCPUs (AMD EPYC).", "LAK Fermi sheets at 295 K, for the sum over their triangles, in our DFT code (12 atoms): 52 s on 16 vCPUs (AMD EPYC).", "HSE06 Fermi sheets at 295 K, for the sum over their triangles, in our DFT code (12 atoms): 241 s on 16 vCPUs (Intel Xeon).", "r²SCAN with spin–orbit coupling Fermi sheets at 295 K, for the sum over their triangles, in our DFT code (12 atoms): 458 s on 16 vCPUs (Intel Xeon)."]}